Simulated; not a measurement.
{"formula": "Sb2Te3", "space_group": "R-3m", "property": "a dopant's or impurity's charge states, levels and formation energy", "of": {"defect": "interstitial Pt"}, "series": ["Guests between the atoms in Sb2Te3 (R-3m)", "Pt between the atoms in different crystals"], "results": {"r²SCAN+rVV10": {"method": {"name": "r²SCAN+rVV10 supercell at one k-point, searched from several starting structures in PBEsol, corrected for its size, and set against HSE06's band edges, with the energies of the states that are stable or nearly so from a larger supercell of 95 atoms at four k-points", "program": "VASP 6.6.1 for the supercells and the alignment of the band edges, and our DFT code for the host's permittivities, gap in HSE06 and competing phases, with our own scripts for the search, the relaxations and the size correction", "known_error": "As it's run here, against 10 measured levels of interstitials (all in Si or Ge), this method was 0.08 eV off on average, or 7% of the gap (18% at worst), where guessing mid-gap is 27% off. Any that it didn't find in the gap (2) count as at its edge. That passed our mark. As it's run here, against 33 measured levels of 4d and 5d metals on a site (21 in Si or Ge), this method was 0.18 eV off on average, or 14% of the gap (35% at worst), and mostly too high, where guessing mid-gap is 26% off. Any that it didn't find in the gap (5) count as at its edge. That passed our mark. For impurities of all sorts it missed our pass mark in Ge, since it lacked over a fifth of the levels and it often mistook the change from one guest to another: 29 levels were 24% of the gap off on average, and mostly too high. The tests of the method as it's run here weren't blind: the calculation, and our rules for which values count, were refined after results on those cases had been seen, though nothing was fitted to them. Formation energies were checked only for 8 interstitial 3d metals in Si, and were 0.43 eV (16%) from measured ones on average, and mostly too low.", "formation_energies": "They are VASP's, all raised by 0.01 eV, which is our DFT code's difference from it on single points at a charge of 0, each with its own elements. That is because VASP's PAW files here are lighter."}, "values": {"host_band_gap_in_HSE06_eV": 0.43, "stable_charges": [0], "further_charges_may_be_stable": true, "transition_levels": [], "formation_energy_with_fermi_level_at_valence_band_top_eV": {"+1": 2.03, "0": 1.72}, "formation_energy_with_fermi_level_in_mid_gap_eV": 1.72, "growth_for_these_energies": {"favours_the_defect": "most", "chemical_potentials_from_elements_at_0_K_eV": {"Pt": -1.14}, "in_equilibrium_with": ["solid PtTe₂ from the Materials Project", "solid PtSb₂ from the Materials Project"]}}, "bader_charges": {"method": "Bader's partition of r²SCAN+rVV10's density in our DFT code, on VASP's structures and spins, in units of e. They are usually much smaller than formal charges.", "by_the_cell's_charge": {"0": {"guest": -0.56, "nearest_neighbours": [{"element": "Sb", "count": 1, "mean_charge": 0.61, "in_the_perfect_crystal": 0.59}, {"element": "Te", "count": 3, "mean_charge": -0.19, "in_the_perfect_crystal": -0.35}]}}}, "second_code": {"method": "Our DFT code repeated the stable states in r²SCAN+rVV10 as single points on VASP's structures and spins, with its own PAW files and its own energies of the elements. It then searched each for a lower electronic state, with the spin free and the atoms held. The structures, the band edges, any change in a larger supercell and any hydrogen-like estimate are taken from the first calculation, so those aren't checked.", "formation_energy_from_the_elements_in_mid_gap": {"VASP_eV": 0.57, "dft_eV": 0.58, "difference_as_percent": 2.1}, "search_by_charge": {"0": "It found no state more than 0.05 eV lower."}}}, "HSE06": {"method": {"name": "HSE06 supercell at one k-point, with the atoms relaxed from where r²SCAN+rVV10 left them after a search in PBEsol, and corrected for its size, with r²SCAN+rVV10's changes of energy in a larger supercell of 95 atoms at four k-points", "program": "Our DFT code, after the semilocal runs in VASP 6.6.1, with our own scripts for the search, the relaxations and the size correction", "known_error": "As it's run here, against 9 measured levels of interstitials (all in Si or Ge), this method was 0.13 eV off on average, or 12% of the gap (28% at worst), where guessing mid-gap is 26% off. Any that it didn't find in the gap (2) count as at its edge. That missed our pass mark, since it lacked over a fifth of the levels. It gave no value for 1 more. As it's run here, against 33 measured levels of 4d and 5d metals on a site (21 in Si or Ge), this method was 0.12 eV off on average, or 10% of the gap (32% at worst), and mostly too high, where guessing mid-gap is 26% off. Any that it didn't find in the gap (6) count as at its edge. That passed our mark. For impurities of all sorts it missed our pass mark in Ge, since it lacked over a fifth of the levels and it often mistook the change from one guest to another: 30 levels were 24% of the gap off on average, and mostly too high. The tests of the method as it's run here weren't blind: the calculation, and our rules for which values count, were refined after results on those cases had been seen, though nothing was fitted to them."}, "values": {"host_band_gap_eV": 0.47, "stable_charges": [0], "further_charges_may_be_stable": true, "transition_levels": []}}, "DD-RSH-CAM": {"method": {"name": "DD-RSH-CAM supercell at one k-point, with the atoms relaxed from where r²SCAN+rVV10 left them after a search in PBEsol, and also from where the other hybrid did, and corrected for its size, with r²SCAN+rVV10's changes of energy in a larger supercell of 95 atoms at four k-points", "program": "Our DFT code, after the semilocal runs in VASP 6.6.1, with our own scripts for the search, the relaxations and the size correction", "known_error": "As it's run here, against 9 measured levels of interstitials (all in Si or Ge), this method was 0.23 eV off on average, or 20% of the gap (54% at worst), and mostly too high, where guessing mid-gap is 26% off. Any that it didn't find in the gap (2) count as at its edge. That missed our pass mark, since it lacked over a fifth of the levels. It gave no value for 1 more. As it's run here, against 31 measured levels of 4d and 5d metals on a site (21 in Si or Ge), this method was 0.17 eV off on average, or 13% of the gap (32% at worst), and mostly too high, where guessing mid-gap is 25% off. Any that it didn't find in the gap (6) count as at its edge. That passed our mark. It gave no value for 2 more. For impurities of all sorts it missed our pass mark in Ge, since it lacked over a fifth of the levels and it often mistook the change from one guest to another: 30 levels were 23% of the gap off on average, and mostly too high. The tests of the method as it's run here weren't blind: the calculation, and our rules for which values count, were refined after results on those cases had been seen, though nothing was fitted to them."}, "values": {"host_band_gap_eV": 0.28, "stable_charges": [0], "further_charges_may_be_stable": true, "transition_levels": []}}}, "formation_energy_from_the_elements_in_mid_gap": {"about": "The guest comes from its element at 0 K, and any atom that it replaces returns to its own, so no compound limits their chemical potentials. The Fermi level is in the middle of HSE06's gap, and each method has its own lowest charge there. The elements have r²SCAN's structures and magnetic orders in each method, but for weak moments and moves worth under 0.05 eV, and any change that r²SCAN found in a larger supercell is added in each. Unless it's noted otherwise, the r²SCAN and rev-vdW-DF2 values are VASP's, shifted by our DFT code's difference from it on single points in r²SCAN. The HSE06 value comes from the same code and supercells as its levels, with no dispersion forces. The rev-vdW-DF2 value comes from single points in VASP on r²SCAN's structures and spins, at each charge within 0.5 eV of the lowest in r²SCAN. HSE06's and rev-vdW-DF2's formation energies haven't been checked against measurements. HSE06's value rests on elemental Pt, and a hybrid is poorly suited to a metal with partly filled d bands.", "r²SCAN+rVV10": {"program": "VASP, shifted towards our DFT code", "charge": 0, "energy_eV": 0.58}, "HSE06": {"program": "our DFT code", "charge": 0, "energy_eV": 0.2, "by_charge_with_fermi_level_at_valence_band_top_eV": {"0": 0.2}}, "rev-vdW-DF2": {"program": "VASP, shifted towards our DFT code", "charge": 0, "energy_eV": 0.69}, "agreement": {"on_the_sign": "they agree", "spread_eV": 0.49, "spread_as_percent_of_the_mean_size": 100}}, "explaining_quantities": {"about": "These are for the first supercell, and the charges that came out stable, except those whose energy is only an estimate. Each functional relaxes from the last one's structure, and stops once it's predicted to gain under 8 meV more (16 in r²SCAN, after its first step), so distances may be a few hundredths of an Å off its own minimum, or still the last one's. One k-point can split bonds that should be equal, by as much as 6% for a soft centre in a narrow gap, and so a splitting of that size doesn't show a real distortion. A guest's move off its site may be false too. Orbitals are Kohn–Sham ones at the supercell's one k-point, which misses the band edges, and count from that functional's own valence-band top with no correction for the cell's charge, so they aren't transition levels. The nearest atoms needn't all be bonded.", "host_band_edges_on_r²SCAN+rVV10's_structure_with_the_mean_potentials_aligned": {"r²SCAN+rVV10": {"valence_band_top_eV": 0.0, "conduction_band_bottom_eV": 0.26}, "HSE06": {"valence_band_top_eV": -0.16, "conduction_band_bottom_eV": 0.27}}, "host_static_permittivity_in_r²SCAN_principal_values": [32.1, 232.4, 232.4], "r²SCAN+rVV10": {"moments_and_shares": "within VASP's atomic spheres", "by_charge": {"0": {"nearest_atoms_Å": {"Te": [2.55, 2.59, 2.73], "Sb": [2.56]}, "largest_move_of_a_host_atom_Å": 0.59, "the_cell's_moment_μB": 0, "highest_filled_orbital": {"eV": -0.28, "percent_on_the_guest": 6}, "lowest_empty_orbital": {"eV": 0.37, "percent_on_the_guest": 2}}}}, "HSE06": {"moments_and_shares": "Hirshfeld's and Voronoi's, in our DFT code", "by_charge": {"0": {"nearest_atoms_Å": {"Te": [2.55, 2.6, 2.74], "Sb": [2.56]}, "largest_move_of_a_host_atom_Å": 0.61, "the_cell's_moment_μB": 0, "highest_filled_orbital": {"eV": -0.26, "percent_on_the_guest": 3}, "lowest_empty_orbital": {"eV": 0.63, "percent_on_the_guest": 1}}}}, "DD-RSH-CAM": {"moments_and_shares": "Hirshfeld's and Voronoi's, in our DFT code", "by_charge": {"0": {"nearest_atoms_Å": {"Te": [2.55, 2.6, 2.74], "Sb": [2.57]}, "largest_move_of_a_host_atom_Å": 0.61, "the_cell's_moment_μB": 0, "highest_filled_orbital": {"eV": -0.28, "percent_on_the_guest": 2}, "lowest_empty_orbital": {"eV": 0.46, "percent_on_the_guest": 1}}}}}, "structure": {"host": {"relaxed_in": "r²SCAN+rVV10", "relaxed_by": "our DFT code", "cell": {"a": 4.286, "c": 30.922}, "sites": [["Sb", "6c", 0, 0, 0.3973], ["Te", "3a", 0, 0, 0], ["Te", "6c", 0, 0, 0.2145]], "starting_structure": "a measured one from the Crystallography Open Database"}, "defect_in_r²SCAN+rVV10": {"supercell_vectors_Å": [[10.716, -3.712, 0.0], [-4.286, 2.475, -10.307], [0.0, 14.849, 0.0]], "the_16_nearest_atoms_from_the_guest_by_charge_Å": {"0": [["Te", -1.0, -2.33, 0.17], ["Sb", -1.14, 0.74, 2.17], ["Te", 1.45, 2.14, 0.23], ["Te", 1.09, -0.45, -2.47], ["Te", -3.17, 1.96, 0.43], ["Te", 3.3, -1.81, 0.37], ["Sb", 1.15, -3.08, 2.11], ["Sb", 3.29, 0.75, 2.03], ["Te", -3.16, -0.51, -2.53], ["Te", -1.02, 3.19, -2.55], ["Te", 1.14, -0.55, 4.08], ["Sb", -1.05, 0.73, -4.25], ["Sb", -3.16, -3.0, 2.14], ["Sb", 1.16, 4.48, 2.11], ["Te", -1.06, -4.4, -2.56], ["Te", -3.16, -0.54, 4.11]]}}}, "notes": {"on all the methods": ["Charges from +4 to 0 were calculated, in a supercell of 50 atoms whose images lie 11.3 Å apart. There, at one mean-value k-point, away from Γ, VASP relaxed 137 defect structures with PBEsol, and then, with r²SCAN+rVV10, the best at each charge that the defect held. A relaxation stops, often at its first step in the second functional, once it is predicted to gain under 4 meV more in the first or 8 meV in the second (16 after its first step), and that gain is counted. One that runs out of steps may have up to 50 meV left. The size correction (after Kumagai and Oba) uses a static permittivity of 32 to over 200 by axis. Across a direct gap of only 0.29 eV that permittivity may be too large, and so the correction too small. It may also be unconverged. Of the structures in PBEsol, 96 began from random places, at charges of +4, +3, +2, +1 and 0, and 61 of these came to no usable end. An earlier best structure at each such charge was also relaxed further in PBEsol, towards a tolerance of 0.2 meV. Where PBEsol left other forms near the best there, the lowest few were relaxed in r²SCAN+rVV10 too. Last, seven in PBEsol began from the best structure of a nearby charge. That stage, with its finds carried to nearby charges, lowered the first supercell's own state by 0.17 eV at 0. Since the first supercell's size can decide between close structures, two more of them, at a charge of 0, were relaxed in r²SCAN+rVV10 in a larger one too. No clearly lower state came of that.", "Only its likeliest places and some random ones were calculated, so a lower one may have been missed.", "A guest that takes a host atom's site, and leaves that atom between the others, can count as this defect too, but the search often misses such forms. The values aren't compared with those of the two as separate defects, which may cost less.", "Only the nearest neighbours are listed, so longer bonds may be left out.", "Every value leaves out spin–orbit coupling, which in r²SCAN+rVV10 narrows the host's gap by 0.16 eV (59%). It is strong in the 5d shell of Pt, so any level or spin that involves that shell is less sure.", "The host was relaxed with its symmetry kept. On a coarser k-mesh that both codes took, VASP's gap with the supercell's PAW files differs from our DFT code's in HSE06 by −0.080 eV (−18.4%), and in DD-RSH-CAM by −0.078 eV (−27.9%). The conduction-band bottom is set by our DFT code's gap, so depths below it from VASP's cells would change by as much against VASP's own.", "DD-RSH-CAM's share of exact exchange comes from the electronic permittivity in r²SCAN, and wasn't made self-consistent. Fitted to the screening in the random-phase approximation on r²SCAN's bands, its inverse range is 1.18 Å⁻¹.", "Spin–orbit coupling closes the host's gap in r²SCAN, or nearly does, and may invert its bands, so that gap's change may understate how far the edges move.", "The search can still miss a lower structure. In 91 settled defects of a random sample, twelve further random starting structures at each charge that they held lowered the least energy at some Fermi level by over 0.1 eV in 11, in r²SCAN's first supercell. The median of those falls was 0.4 eV (17% of the gap), and the largest 1.9 eV. Counting unstable charges too, 27 of 424 states fell by over 0.1 eV. This record's search had one more round than was tested there, and how often that still misses a structure wasn't measured.", "At a charge of 0, the search's last stage replaced its earlier state, for a gain of under 0.5 eV. That earlier state could still be the lower in a larger supercell or a hybrid.", "To scale any error here, 0.1 eV is 23% of this crystal's gap in HSE06. The tests and other runs of ours that the methods' notes cite mostly used earlier builds of the programs."], "on r²SCAN+rVV10": ["Aligned by the mean electrostatic potential, HSE06's valence-band top lies 0.16 eV below r²SCAN+rVV10's, and its conduction-band bottom 0.02 eV above r²SCAN+rVV10's, whose gap is 0.26 eV with the supercell's settings. Unless it is said below, a deep level stays put while those edges move, so its depth changes by that edge's shift.", "With r²SCAN+rVV10, VASP also relaxed the states that are stable or nearly so in a larger supercell, of 95 atoms whose images lie 14.9 Å apart, and corrected them likewise. That changed their energies by +0.17 eV at 0. In that cell they and the perfect crystal were last relaxed with four k-points in place of one, which by itself changed their energies by up to 0.07 eV. The results include those changes, while the structures are the first cell's. Any other charge takes the change of the nearest one that was repeated. Counting from the valence-band top, the first cell alone gave no level in the gap. A still larger cell might move the formation energy by up to as much again, either way.", "The defect is neutral at every Fermi level, with no level in the gap. No positive state was found to be stable in the gap (though the crossing (+1/0) lies only 0.31 eV inside the valence band).", "At a charge of 0, it has 3 Te at 2.55 to 2.73 Å and 1 Sb at 2.56 Å.", "At a charge of +2 it or the atoms near it can rearrange, but the best such structure that was found misses being stable by 0.40 eV where it comes nearest: it has 3 Te at 2.51 to 2.64 Å and 1 Sb at 2.63 Å, and one Te atom has moved 0.8 Å away from it, and two Te have formed a bond of 3.10 Å.", "From its element at 0 K, whatever else that would form, it costs 1.14 eV less.", "Where Pt has a partly filled d or f shell, its levels are less sure, since r²SCAN misplaces such a shell. No run was made at a negative charge, since the search stops where PBEsol shows no level of the defect's own for more electrons, so such a state isn't ruled out.", "At a charge of +4, +3 and +1, where it isn't stable, the last carriers may be the band's own, which only so small a cell holds near the defect.", "The chemical potentials rest on energies at 0 K in r²SCAN+rVV10, by our DFT code, of the elements, the host and any competing phases, each relaxed within its symmetry and searched for lower magnetic states in small cells. Those phases were picked from lists of known and predicted crystals by earlier calculations and learned potentials' estimates, so one may have been missed. Unmeasured cells that seem to be only the host with a little of the guest weren't counted."], "on HSE06": ["Our DFT code then relaxed the perfect cell and five of the defect's structures in HSE06, on the same lattice but without dispersion forces. The perfect cell's atoms moved by up to 0.04 Å, which gained 0.04 eV, and the defect's structures were given the same moves beforehand. The valence-band top and the gap of 0.47 eV are HSE06's by our DFT code for the crystal's own cell, whose atoms were relaxed likewise, but on a k-mesh and with its symmetry kept. That widened the gap by 0.04 eV.", "At each structure's end our DFT code searched for a lower electronic state, with the net spin free. The atoms were held in that search, so it can miss a state that is lower only once they have moved. For the states that count it found none more than 0.03 eV lower.", "With r²SCAN+rVV10, VASP also relaxed the states that are stable or nearly so in a larger supercell, of 95 atoms whose images lie 14.9 Å apart, and corrected them likewise. That changed their energies by +0.17 eV at 0. In that cell they and the perfect crystal were last relaxed with four k-points in place of one, which by itself changed their energies by up to 0.07 eV. HSE06 wasn't run in that cell, and its energies at those charges are given the same changes. Any other charge takes the change of the nearest one that was repeated.", "The defect is neutral at every Fermi level, with no level found in the gap. No positive state was found to be stable in the gap (though the crossing (+2/0) lies only 0.03 eV inside the valence band). No negative state was found to be stable in the gap.", "Counting from the valence-band top, the study from r²SCAN+rVV10's energies, in HSE06's gap of 0.43 eV on r²SCAN's structure, has no level in the gap.", "At a charge of 0, it has 3 Te at 2.55 to 2.74 Å and 1 Sb at 2.56 Å.", "At a charge of +2 it can rearrange, but the best such structure that was found misses being stable by 0.05 eV where it comes nearest: it has 3 Te at 2.51 to 2.64 Å and 1 Sb at 2.62 Å, and one Te atom has moved 0.9 Å away from it, and two Te have formed a bond of 2.86 Å.", "The defect's own relaxation in HSE06 gained 0.04 eV at +4, 0.04 eV at +3, 0.13 eV at +2, 0.01 eV at +1 and 0.01 eV at 0.", "Where Pt has a partly filled d or f shell, its levels are less sure, since its starting structures and spins come from semilocal functionals, and a hybrid too can misplace such a shell. No run was made at a negative charge, since the search stops where PBEsol shows no level of the defect's own for more electrons, so such a state isn't ruled out."], "on DD-RSH-CAM": ["Our DFT code then relaxed the perfect cell and six of the defect's structures in DD-RSH-CAM, on the same lattice but without dispersion forces. The perfect cell's atoms moved by up to 0.01 Å, which gained 0.00 eV, and the defect's structures were given the same moves beforehand. The valence-band top and the gap of 0.28 eV are DD-RSH-CAM's by our DFT code for the crystal's own cell, whose atoms were relaxed likewise, but on a k-mesh and with its symmetry kept. That hardly changed the gap. DD-RSH-CAM's share of exact exchange falls from 100% at short range to 3% at long range, which is the inverse of the crystal's electronic permittivity, and is half way between at 0.4 Å.", "At each structure's end our DFT code searched for a lower electronic state, with the net spin free. The atoms were held in that search, so it can miss a state that is lower only once they have moved. For the states that count it found none more than 0.03 eV lower.", "At a charge of +2 the defect was also relaxed from the structure and spin that it has in HSE06, which gave the state that counts, whose gain on relaxing is from there.", "With r²SCAN+rVV10, VASP also relaxed the states that are stable or nearly so in a larger supercell, of 95 atoms whose images lie 14.9 Å apart, and corrected them likewise. That changed their energies by +0.17 eV at 0. In that cell they and the perfect crystal were last relaxed with four k-points in place of one, which by itself changed their energies by up to 0.07 eV. DD-RSH-CAM wasn't run in that cell, and its energies at those charges are given the same changes. Any other charge takes the change of the nearest one that was repeated.", "The defect is neutral at every Fermi level, with no level found in the gap. No positive state was found to be stable in the gap (though the crossing (+1/0) lies only 0.28 eV inside the valence band). No negative state was found to be stable in the gap.", "Counting from the valence-band top, the study from r²SCAN+rVV10's energies, in HSE06's gap of 0.4 eV, has no level in the gap.", "At a charge of 0, it has 3 Te at 2.55 to 2.74 Å and 1 Sb at 2.57 Å.", "At a charge of +2 it can rearrange, but the best such structure that was found misses being stable by 0.32 eV where it comes nearest: it has 3 Te at 2.51 to 2.64 Å and 1 Sb at 2.63 Å, and one Te atom has moved 0.9 Å away from it, and two Te have formed a bond of 2.93 Å.", "The defect's own relaxation in DD-RSH-CAM gained 0.01 eV at +4, 0.01 eV at +3, 0.06 eV at +2, 0.01 eV at +1 and 0.01 eV at 0.", "Where Pt has a partly filled d or f shell, its levels are less sure, since its starting structures and spins come from semilocal functionals, and a hybrid too can misplace such a shell. No run was made at a negative charge, since the search stops where PBEsol shows no level of the defect's own for more electrons, so such a state isn't ruled out."]}, "run_times": ["HSE06 single point, with a search for lower states, in our DFT code (50 atoms): 270 s on 8 vCPUs (AMD EPYC).", "HSE06 relaxation, with a search for lower states, in our DFT code, 7 runs (50 to 51 atoms): 367 to 1,091 s each on 8 vCPUs (Intel Xeon).", "HSE06 band edges of the host in our DFT code, 2 runs (5 atoms): 11 to 16 s each on 16 vCPUs (Intel Xeon).", "HSE06 relaxation of the host's own cell in our DFT code (5 atoms): 22 s on 8 vCPUs (Intel Xeon).", "DD-RSH-CAM single point, with a search for lower states, in our DFT code (50 atoms): 375 s on 8 vCPUs (Intel Xeon).", "DD-RSH-CAM relaxation, with a search for lower states, in our DFT code, 7 runs (50 to 51 atoms): 236 to 1,822 s each on 8 vCPUs (AMD EPYC, Intel Xeon).", "DD-RSH-CAM band edges of the host in our DFT code, 2 runs (5 atoms): 14 to 20 s each on 16 vCPUs (Intel Xeon).", "DD-RSH-CAM relaxation of the host's own cell in our DFT code (5 atoms): 43 s on 8 vCPUs (Intel Xeon).", "HSE06 single point of a reference in our DFT code (1 atoms): 9 s on 8 vCPUs (AMD EPYC).", "r²SCAN+rVV10 single point, with a search for lower states, in our DFT code, 2 runs (50 to 51 atoms): 91 to 656 s each on 8 vCPUs (Intel Xeon).", "r²SCAN+rVV10 single point of a reference in our DFT code (1 atoms): 4 s on 8 vCPUs (AMD EPYC)."]}